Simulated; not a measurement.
{"formula": "WMoSe4", "space_group": "Cmm2", "property": "Pockels effect", "method": {"name": "r²SCAN perturbation theory for χ⁽²⁾, the Raman tensors and the Born charges, and r²SCAN+rVV10 finite displacements for the vibrations at Γ, in a clamped cell at 0 K and at low optical frequency", "program": "The DFT code, with our own scripts for combining those by Veithen, Gonze and Ghosez's formula", "known_error": "In our tests on three crystals whose gaps in r²SCAN are under 1.5 eV, CdSe's r was 0.9 times the measured one, GaAs's 1.4 times, and CuCl's had the wrong sign."}, "notes": ["r is in Voigt's notation, with x, y and z along a, b and c. Symmetry gives the entries that aren't listed, and all change sign in the inverted crystal.", "Each largest value is over all polarisations of the light and directions of the field. The field's sense, which isn't given, is the one that makes r positive, and its parts' signs follow that.", "A field E changes the refractive index n by −n³rE/2.", "The values leave out spin–orbit coupling."], "caution": "The crystal's structure or ground state is in some doubt; see the notes after the results.", "values": {"largest_r_pm_per_V": 0.36, "largest_n3r_pm_per_V": 17.3, "largest_n3r_over_the_permittivity_along_the_field_pm_per_V": 1.16, "of_the_largest_r": {"light_polarised": "along b", "field": "along c", "electrons_part_pm_per_V": 0.26, "ions_part_pm_per_V": 0.1, "clamped_permittivity_along_the_field": 15.2, "vibrations_that_give_most": [{"frequency_cm-1": 258, "part_pm_per_V": 0.1, "kinetic_energy": "62% on Se and 35% on W"}, {"frequency_cm-1": 293, "part_pm_per_V": 0.04, "kinetic_energy": "58% on Mo and 42% on Se"}, {"frequency_cm-1": 251, "part_pm_per_V": -0.04, "kinetic_energy": "100% on Se"}]}, "of_the_largest_n3r": {"light_polarised": "along a", "field": "along c", "refractive_index": 3.885, "r_pm_per_V": 0.29, "electrons_part_pm_per_V": 0.18, "ions_part_pm_per_V": 0.11, "vibrations_that_give_most": [{"frequency_cm-1": 293, "part_pm_per_V": 0.05, "kinetic_energy": "58% on Mo and 42% on Se"}, {"frequency_cm-1": 258, "part_pm_per_V": 0.05, "kinetic_energy": "62% on Se and 35% on W"}]}, "of_the_largest_n3r_over_the_permittivity": {"light_polarised": "along a", "field": "at θ = 34° from z and φ = 90° from x", "refractive_index": 3.885, "r_pm_per_V": 0.24, "electrons_part_pm_per_V": 0.15, "ions_part_pm_per_V": 0.09, "clamped_permittivity_along_the_field": 12.3, "vibrations_that_give_most": [{"frequency_cm-1": 293, "part_pm_per_V": 0.05, "kinetic_energy": "58% on Mo and 42% on Se"}, {"frequency_cm-1": 258, "part_pm_per_V": 0.04, "kinetic_energy": "62% on Se and 35% on W"}]}, "r_pm_per_V": {"r23": 0.36, "r13": -0.29, "r51": -0.29, "r33": 0.26, "r42": 0.11}, "electrons_parts_pm_per_V": {"r23": 0.26, "r13": -0.18, "r51": -0.19, "r33": 0.12, "r42": 0.11}, "ions_parts_pm_per_V": {"r23": 0.1, "r13": -0.11, "r51": -0.1, "r33": 0.14, "r42": 0.01}, "refractive_indices_for_light_polarised": {"along a": 3.885, "along b": 2.473, "along c": 3.855}}, "structure": {"cell": {"a": 3.311, "b": 13.329, "c": 5.713}, "sites": [["W", "2a", 0, 0, 0], ["Mo", "2b", 0, 0.5, 0.4978], ["Se", "4e", 0, 0.1247, 0.3323], ["Se", "4e", 0, 0.3756, 0.8327]], "relaxed_in": "r²SCAN+rVV10", "starting_structure": "a calculated one from the Open Quantum Materials Database"}, "ground_state": {"method": "r²SCAN+rVV10", "program": "dft", "energy_above_hull_meV_per_atom": 6, "magnetic_order": "none"}, "notes_on_the_results": {"notes": ["The electrons' response keeps r²SCAN's own gap, which is about 1.2 eV on its k-mesh, though a mesh can miss the band edges. The cell is clamped, as above its acoustic resonances, so the part that a piezoelectric strain adds is left out.", "The remaining notes are on the crystal's structure and ground state.", "In a separate calculation of its elastic constants at 0 K, a strain lowered the structure's energy, so it came out mechanically unstable. These values are for it undistorted.", "Another structure of this formula, one from the Materials Project in space group P-6m2, lies 5 meV per atom below the crystal.", "At its size, the gap in r²SCAN+rVV10 is typically 20 to 40% too narrow, by our tests, and can be under half the real one."]}, "run_times": {"this_property": ["r²SCAN DFPT Raman tensors and χ⁽²⁾ with their ground state (6 atoms, 196 k-points, 847-point k-mesh for the density and further k-points of its own for the field's response): 2.7 min on 16 vCPUs (AMD EPYC).", "r²SCAN+rVV10 finite-difference Γ-point phonons with their ground state (6 atoms, 144 k-points): 41 s on 16 vCPUs (AMD EPYC).", "r²SCAN DFPT permittivity and Born charges with their ground state (6 atoms, 144 k-points, further k-points of its own for the field's response): 24 s on 16 vCPUs (AMD EPYC).", "Together these used 61 vCPU-minutes."]}}